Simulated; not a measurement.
{"material": "amorphous Si₉₃Ca₇ oxynitride with 51% N", "nominal_atomic_percent": {"Ca": 2.76, "N": 30.9, "O": 29.69, "Si": 36.65}, "how_its_cells_were_made": "The learned potential PET-MAD-S 1.6 cooled 6 melts of about 102 atoms (starting temperature 3900 to 4200 K) at 86 to 92 K/ps, with its pressure corrected to DFT's, to 45% of their starting temperature, and then to 300 K in a few ps. VASP, in r²SCAN+rVV10 without spin, then relaxed each glass's atoms and volume at 0 K. Springs kept the hot anions from pairing. So fast a quench leaves more disorder than a real glass has, and the composition may really crystallise or unmix.", "cell": "Number 6 of 6. One cell's values scatter about the glass's.", "atoms_in_the_cell": {"Ca": 3, "N": 32, "O": 31, "Si": 38}, "structure": {"method": "A learned potential's quench, last relaxed in r²SCAN+rVV10 by our DFT code.", "cubic_cell_side_angstrom": 11.097, "positions_angstrom": {"Ca": [[2.41, 8.69, 3.99], [7.91, 6.23, 0.79], [7.97, 10.9, 3.28]], "N": [[6.9, 3.41, 8.4], [3.37, 10.94, 3.62], [8.44, 8.36, 7.77], [5.67, 3.2, 1.75], [4.82, 0.26, 6.1], [0.47, 2.63, 6.96], [0.16, 4.75, 5.2], [2.83, 3.92, 5.82], [5.73, 6.0, 2.0], [0.16, 7.12, 9.78], [9.77, 8.54, 0.74], [9.0, 6.33, 5.52], [9.87, 10.67, 10.05], [1.85, 2.19, 4.32], [0.1, 7.7, 4.12], [9.69, 2.56, 9.29], [2.27, 6.64, 5.31], [0.78, 10.47, 4.44], [11.08, 7.12, 6.86], [9.12, 0.35, 7.52], [4.45, 6.38, 6.22], [1.12, 9.6, 10.89], [8.69, 4.48, 3.86], [9.58, 9.21, 5.78], [3.27, 9.07, 6.32], [6.37, 6.26, 8.34], [3.92, 4.57, 3.68], [6.48, 4.57, 5.92], [8.57, 3.37, 1.12], [8.53, 6.07, 9.47], [9.04, 3.65, 6.64], [1.29, 0.59, 1.98]], "O": [[7.06, 1.94, 10.68], [2.48, 2.06, 8.77], [2.4, 7.14, 8.05], [3.76, 10.84, 8.56], [5.23, 9.93, 0.9], [9.74, 0.27, 1.55], [4.75, 2.05, 9.73], [6.95, 1.89, 6.12], [10.75, 4.83, 8.38], [4.71, 8.45, 3.11], [2.18, 0.46, 6.69], [0.46, 0.62, 8.76], [10.4, 2.44, 2.9], [2.9, 0.51, 10.92], [6.94, 7.12, 4.06], [11.03, 2.26, 0.39], [6.42, 0.68, 8.37], [2.96, 9.57, 1.64], [9.14, 6.74, 2.65], [5.71, 10.83, 3.33], [7.72, 10.37, 0.57], [10.32, 4.78, 10.91], [6.95, 8.23, 1.73], [7.91, 1.89, 3.38], [6.89, 8.29, 10.2], [4.67, 2.12, 4.26], [7.18, 10.31, 6.22], [6.71, 4.58, 10.72], [0.67, 9.24, 8.28], [0.63, 7.42, 1.58], [9.72, 9.32, 3.15]], "Si": [[10.69, 9.36, 4.52], [0.85, 7.62, 8.24], [5.86, 5.76, 6.8], [6.29, 2.02, 9.26], [9.54, 4.66, 5.36], [3.5, 10.58, 6.93], [7.13, 4.92, 9.19], [10.33, 7.89, 2.48], [6.89, 3.19, 0.65], [2.06, 10.64, 0.83], [1.45, 1.46, 7.69], [5.13, 4.55, 2.47], [9.33, 10.18, 0.47], [3.38, 3.05, 4.41], [10.24, 5.75, 9.61], [0.34, 10.22, 9.51], [1.2, 3.37, 5.54], [7.32, 3.36, 6.69], [5.94, 7.43, 2.78], [8.83, 3.04, 2.86], [8.29, 6.19, 3.98], [6.61, 9.22, 0.46], [6.36, 0.52, 6.74], [7.56, 7.45, 8.9], [0.56, 6.49, 5.3], [10.93, 1.39, 1.76], [8.63, 10.0, 6.94], [10.24, 3.38, 7.82], [3.16, 7.48, 6.62], [4.43, 9.99, 2.42], [3.51, 1.05, 9.53], [9.71, 0.86, 8.93], [3.44, 5.39, 5.18], [9.83, 3.21, 10.97], [9.48, 7.66, 6.51], [0.23, 8.11, 0.14], [4.7, 0.51, 4.41], [1.74, 0.52, 3.69]]}}, "density": {"method": "The volume that VASP's r²SCAN+rVV10 gave after the learned potential's quench.", "known_error": "It was 4% from the measured density (root mean square) in 45 oxide glasses and dense films.", "g_per_cm3": 2.59}, "thermal_conductivity": {"method": "Calculated by the harmonic theory of Allen and Feldman, in r²SCAN+rVV10 without spin, by our plane-wave PAW DFT code. That relaxed the cell's atoms again at its volume, to 0.003 eV/Å, and found its force constants by perturbation theory, at 500 eV and Γ. They were interpolated to 4×4×4 wavevectors, with the long-ranged forces of the Born charges. A mode's diffusivity sums its couplings to the others by the heat flux, and we gave that sum's delta function a Gaussian's standard deviation of 1.6 meV, which is four spacings of the lower half of the modes. The modes have Bose–Einstein statistics, and the structure is frozen at every temperature. Anharmonicity, the long free paths of sound waves, any electrons' heat and a film's interfaces are left out.", "known_error": "It usually reads low, and it failed its check on films. For about 55 bulk oxide glasses at room temperature, it gave a median 0.8 of the measured value, and 0.65 to 1.1 for eight in ten. About a quarter of those were measured as diffusivities, which we multiplied by our own heat capacities. For 19 oxide and nitride films the median was 0.8 too, but that range was 0.5 to 1.6, and it predicted the changes between one laboratory's films no better than assuming none. In–Zn and In–Ga–Zn oxides read 0.45 to 0.75, and no oxide of Hf or Zr could be checked. Other temperatures are nearly unchecked, and the cold values can be much lower still, as Si₃N₄'s was at 100 K.", "at_300_k_w_per_m_k": 1.04, "along_x_y_and_z_at_300_k_w_per_m_k": [0.997, 1.13, 1.0], "by_temperature_w_per_m_k": {"100 K": 0.424, "150 K": 0.651, "200 K": 0.821, "250 K": 0.947, "300 K": 1.04, "400 K": 1.17, "500 K": 1.25, "600 K": 1.3}}, "dielectric_response": {"method": "Perturbation theory in r²SCAN+rVV10 by our DFT code, on a shifted 2×2×2 mesh, with the ions' part from the harmonic modes at Γ. One soft mode can dominate that part in a cell.", "known_error": "These weren't themselves checked against measurements. In 356 oxide cells both constants were a median 2% above those of a method in VASP, whose static constant erred by about 25% against measured oxides. That one was 1.6 to 1.8 times too high for five of nine films with much La or Zr, and only 0.4 to 0.6 of the four highest measured constants, those of Nb₂O₅, SrTa₂O₆, LaLuO₃ and a bismuth borate.", "electronic_dielectric_constant": 3.0, "static_dielectric_constant": 6.18, "mean_born_charges_e": {"Ca": 2.34, "N": -2.19, "O": -1.82, "Si": 3.15}}, "run_times": ["r²SCAN+rVV10 relaxation, perturbation theory with a field and Allen–Feldman sums in our DFT code (104 atoms): 380 s on 16 vCPUs (AMD EPYC)."]}